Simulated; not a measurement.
{"formula": "InAlP2", "space_group": "I-42d", "property": "an insulator's quasiparticle gap, as photoemission measures it", "method": {"name": "G₀W₀, starting from the crystal as relaxed in r²SCAN", "program": "dft", "settings": {"start": "PBE"}, "as_run": ["G₀W₀ from PBE, by the DFT code, on the structure that r²SCAN relaxed in the DFT code, with the screening's full dependence on frequency and without spin–orbit coupling or phonons."], "by_quantity": ["band gap, least direct gap: G₀W₀ from PBE"], "in_general": "One step of many-body perturbation theory corrects a starting functional's band edges for screened exchange and correlation. Excitons, phonons and spin–orbit coupling, which usually lower absorption edges, are left out. Started from r²SCAN it averaged 0.1 eV above 24 simple solids' measured gaps, and started from HSE06 0.3, scattering by 0.2. From r²SCAN, shallow filled d levels left gaps too narrow, by 1.4 eV in CuCl and 0.5 in ZnO, probably partly because our basis is incomplete. The DFT code calculates the quasiparticle levels. Our own scripts extrapolate them in plane waves and k-points, interpolate the corrections onto the crystal's denser bands, and for heavy atoms may estimate spin–orbit coupling from its effect in r²SCAN.", "caveats": ["One step of GW depends on its start. From PBE it usually leaves gaps too narrow, most with shallow filled d levels, or where it more than doubles PBE's gap.", "The real crystal is zinc blende with In and Al at random. This is an ordered model of it, of the chalcopyrite type."]}, "notes": ["G₀W₀ from PBE, by the DFT code, on the structure that r²SCAN relaxed in the DFT code, with the screening's full dependence on frequency and without spin–orbit coupling or phonons."], "values": {"band_gap_by_G₀W₀_from_PBE_in_eV": 2.41, "least_direct_gap_by_G₀W₀_from_PBE_in_eV": 2.41, "excess_of_the_least_direct_gap_over_the_band_gap_by_G₀W₀_from_PBE_in_eV": 0}, "structure": {"cell": {"a": 5.691, "c": 11.327}, "sites": [["In", "4a", 0, 0, 0], ["Al", "4b", 0, 0, 0.5], ["P", "8d", 0.2773, 0.25, 0.125]], "relaxed_in": "r²SCAN", "starting_structure": "a calculated one from the Alexandria database"}, "notes_on_the_results": {"notes": ["Band gap by G₀W₀: 2.41 eV, direct, at Γ.", "In PBE, G₀W₀'s two edge states lie 1.71 eV apart. With bare exact exchange in place of PBE's exchange and correlation they would lie 7.1 eV apart, so screening takes back 4.7 eV. The quasiparticles' weights Z are 0.76 at the top and 0.79 at the bottom.", "Convergence: 75 k-points, with the screening and the empty bands cut off at 100 eV, give an unconverged 2.21 eV. Extrapolating the mesh, from 32 and 75 points, changes that by +0.02 eV. Extrapolating the basis, by runs with harder PAW files and cutoffs of up to 260 eV on a coarser mesh, and by a remainder that is fitted to higher cutoffs in small cells, changes it by +0.17 eV. The numerical error is about ±0.06 eV, mostly from the basis.", "Spin–orbit coupling changes r²SCAN's gap by under 0.02 eV."], "on_the_method": {"caveats": ["The numerical error is about ±0.06 eV, mostly from the basis."], "uncertainty_of_the_calculation": {"band gap": "0.06 eV"}}}, "run_times": {"this_calculation": ["G₀W₀@PBE quasiparticle energies with their ground state, 7 runs (8 atoms): from 14 s (4 k-points, 442 bands, 100 eV screening cutoff) to 14 min (4 k-points, 1,788 bands, 260 eV screening cutoff) on 4 vCPUs (AMD EPYC), summing to 26 min.", "r²SCAN single point with band energies (8 atoms, 75 k-points, bands at 15 k-points): 9 s on 4 vCPUs (AMD EPYC).", "r²SCAN+SOC single point with band energies (8 atoms, 75 k-points, with a search for the band edges over many further k-points): 10 s on 16 vCPUs (AMD EPYC).", "Together these used 1.8 vCPU-hours."]}}